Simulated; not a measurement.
{"formula": "KVO2F2", "space_group": "P2_1/m", "property": "orbital make-up of the electronic states", "method": {"name": "r²SCAN, with Löwdin's projections of the states", "program": "our DFT code", "known_error": "In our tests on 61 crystals, our DFT code and VASP agreed within 0.05 eV on a centre and 1 point on a share nine times in ten, but another choice of orbitals often changes a share by 10 to 60% of itself, and typically moves a centre by 0.1 eV, or by 0.3 for an early metal's d and 0.7 for a metal's p."}, "notes": ["Our DFT code projects the states on free atoms' orbitals, made orthogonal by Löwdin's method, and our own script averages over energy, so counts and shares are approximate.", "A shell's centre is the mean energy of the middle 80% of its filled states, over all its element's atoms, and its marks are the means around their 10% and 90% points. Its count includes its share of the bonds, so a formally empty shell has one too.", "What a shell has below the lowest energy that is counted, as in the 2s bands of N, O and F, is left out, so its count can be short.", "Energies are from the valence-band top, and states are counted down to −12 eV, or −17 for K 3p. A shell may have gaps between its marks, so its centre is a mean and needn't be a level. Weight in a distant band can pull a mark far out, and the centre too.", "The shares of the highest filled and the lowest empty state are means over any states that are degenerate with them. Those within 0.3 eV can differ, since a flatter band nearby can outweigh that state.", "The rest of the states lies in shells that aren't named, such as most elements' outer s, or in no orbital, as between the atoms. Most metals' empty p shells aren't projected on, so their neighbours' counts and shares take in part of that weight.", "The remaining notes are on the crystal's structure and ground state.", "In our tests on thirteen oxides of pentavalent V, the gap in r²SCAN was from 13% narrower than the measured one to 30% wider, and more often wider."], "structure": {"cell": {"a": 6.717, "b": 3.549, "c": 7.78, "beta": 106.15}, "sites": [["K", "2e", 0.1102, 0.25, 0.2573], ["V", "2e", 0.3683, 0.25, 0.8183], ["O", "2e", 0.207, 0.25, 0.6238], ["O", "2e", 0.5895, 0.25, 0.1207], ["F", "2e", 0.1591, 0.25, 0.9365], ["F", "2e", 0.6107, 0.25, 0.7512]], "relaxed_in": "r²SCAN", "starting_structure": "a calculated one, made by putting other elements into a structure from the Materials Project or the Crystallography Open Database and relaxing it with the learned potential PET-OMat"}, "values": {"filled_shells": {"K 3p": {"electrons_per_atom": 6.0, "centre_eV": -10.52, "lower_mark_eV": -10.7, "upper_mark_eV": -10.4}, "V 3d": {"electrons_per_atom": 2.8, "centre_eV": -3.42, "lower_mark_eV": -4.4, "upper_mark_eV": -1.6}, "O 2p": {"electrons_per_atom": 4.7, "centre_eV": -2.01, "lower_mark_eV": -4.1, "upper_mark_eV": -0.4}, "F 2p": {"electrons_per_atom": 5.6, "centre_eV": -2.76, "lower_mark_eV": -4.2, "upper_mark_eV": -1.1}}, "shares_within_0.3_eV_of_the_valence_band_top_percent": {"O 2p": 95, "F 2p": 2, "V 3d": 1, "the rest": 2}, "shares_within_0.3_eV_of_the_conduction_band_bottom_percent": {"V 3d": 84, "F 2p": 12, "O 2p": 3, "the rest": 1}, "shares_of_the_highest_filled_state_percent": {"O 2p": 97, "F 2p": 1, "the rest": 1}, "shares_of_the_lowest_empty_state_percent": {"V 3d": 86, "F 2p": 13, "the rest": 1}}, "ground_state": {"method": "r²SCAN", "program": "our DFT code", "energy_above_hull_meV_per_atom": 21, "magnetic_order": "none"}, "notes_on_the_results": {"notes": ["The highest energy at which K 3p holds most of the states is −10.34 eV, and the next band begins 5.60 eV above that.", "The remaining notes are on the crystal's structure and ground state.", "The crystal lies 21 meV per atom above another structure of this formula, one from our own calculations in space group P2_1."]}, "run_times": {"this_property": ["Our DFT code, r²SCAN single point with density of states (12 atoms, 112 k-points, 1,152-point k-mesh for the density of states): 25 s on 16 vCPUs (Intel Xeon)."]}}